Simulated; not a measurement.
{"formula": "Ba2Ag3ZnSb4", "space_group": "P-4m2", "property": "optical response and colour of a metal", "method": {"name": "r²SCAN+rVV10", "program": "dft", "known_error": "In our tests on 21 metals, its reflectance near 633 nm missed the measured one by 4 percentage points in the median, but by 19 to 28 in copper, TiN and AuAl₂, and in an earlier test by 38 in VN."}, "notes": ["The spectrum is that of independent particles, without local fields or spin–orbit coupling. The free electrons' damping isn't calculated, but taken as 0.1 eV. The transitions between bands are smeared by 0.1 eV, and their lifetimes, which would smooth peaks and dips, are left out.", "A reflectance is a flat surface's at normal incidence, and the colour is that of its mirror reflection in daylight. They and ε are means over polarisations. The film is free-standing and has that mean ε, and the sunlight is AM1.5G. The sphere is far smaller than the wavelength, and a value for a range is a mean over photon energy. The dip is the lowest clear local minimum from 390 to 750 nm, and its place is only rough.", "r²SCAN+rVV10 puts the filled d bands of Ag too high, so any transitions from them begin too low, in a true metal by some tenths of an eV.", "The lowest plasmon is taken as the first energy at which ε₁ rises through zero with an ε₂ under 2, or under 5 if that zero is sharp. The strongest peak of energy loss can lie far higher. Over 8 eV ε₁ often grazes zero, so the plasmon can be many eV wide, and another zero could have counted. Its energy hasn't been tested against measurement."], "values": {"unscreened_plasma_energy_of_free_electrons_eV": 4.23, "least_unscreened_plasma_energy_over_polarisations_eV": 0.59, "polarisation_of_plasmon_and_onset": "across c", "lowest_plasmon_eV": 11.32, "interband_onset_eV": null, "reflectance_percent": {"450 nm": 50, "550 nm": 42, "633 nm": 40, "650 nm": 40}, "permittivity_at_633_nm": {"ε1": 11, "ε2": 13}, "dip_in_reflectance": {"wavelength_nm": 720, "reflectance_percent": 37}, "interband_ε2": {"0.5 eV": 20, "0.75 eV": 9.5, "1 eV": 6.6, "1.25 eV": 6.9, "1.5 eV": 7.4, "2 eV": 13, "3 eV": 15, "5 eV": 7.0}, "colour_CIELAB": {"L*": 72, "a*": -1, "b*": -8, "C*": 8}, "sunlight_absorbed_by_an_opaque_piece_percent": 51, "daylight_through_a_10_nm_film_percent": 29, "width_of_hyperbolic_range_eV": 0.85, "absorption_of_a_small_sphere_in_water_um2_per_um3": {"400 to 700 nm": 13, "700 to 1350 nm": 8.8}, "mean_interband_ε2_from_800_to_2500_nm": 8.9}, "structure": {"cell": {"a": 4.832, "c": 11.423}, "sites": [["Ba", "2g", 0, 0.5, 0.2464], ["Ag", "1a", 0, 0, 0], ["Ag", "2g", 0, 0.5, 0.6327], ["Zn", "1b", 0.5, 0.5, 0], ["Sb", "1c", 0.5, 0.5, 0.5], ["Sb", "1d", 0, 0, 0.5], ["Sb", "2g", 0, 0.5, 0.8713]], "relaxed_in": "r²SCAN+rVV10", "starting_structure": "a calculated one from the Alexandria database"}, "ground_state": {"method": "r²SCAN+rVV10", "program": "dft", "energy_above_hull_meV_per_atom": 19, "magnetic_order": "none"}, "notes_on_the_results": {"notes": ["The free electrons' plasma energy is 4.23 eV (5.2 across c and 0.6 along c). The plasmon is given for light polarised across c, where the crystal conducts best. That polarisation's ε₁ first rises through zero at 1.54 eV, but with an ε₂ of 8.5 that is too damped to count as a plasmon. The lowest zero that is sharp, or has little loss, is the plasmon at 11.32 eV.", "Up to 8 eV, the mean ε₂ of the transitions between bands has a local peak of 19 at 2.6 eV. For light polarised across c, the ε₂ of the transitions between bands is already over 1 at 0.3 eV, the lowest energy that is looked at, so no onset is given. A clear window, in which it stays under 1 just above the plasmon, is looked for only where the plasmon lies under 5 eV.", "At 633 nm, by axis, ε is 5.8 + 10i across c and 20 + 17i along c. Depending on the polarisation, it reflects 37% across c and 48% along c, a contrast of 12 points by the unrounded values.", "Between 0.5 and 5 eV, a small sphere of it in water absorbs with its most prominent peak at 1.42 eV, where its cross-section for each volume is 12 μm² per μm³ and ε is −2.0 + 8.8i for the polarisation that absorbs most. By 5 eV that cross-section has risen further, to 78. The sphere's plasmon needs ε₁ near −3.5 and a small ε₂.", "From 0.3 eV, the lowest energy that is looked at, to 1.15 eV the crystal is hyperbolic: ε₁ is negative for one polarisation and positive for another, and in both larger in size than ε₂. The loss matters least at 0.83 eV, where ε is −32 + 14i across c and 15 + 6.3i along c. Its upper end is set by the negative ε₁, and just beyond it ε is −9.1 + 9.1i across c."]}, "run_times": {"this_property": ["r²SCAN+rVV10 single point with independent-particle optics (10 atoms, 256 k-points, 128-point k-mesh for the optics, 160 bands, k·p interpolation between the k-points): 2.4 min on 4 vCPUs (AMD EPYC)."]}}